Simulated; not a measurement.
{"formula": "Mg4PtAu", "space_group": "R-3m", "property": "electric field gradients and quadrupole couplings", "method": {"name": "r²SCAN", "program": "dft", "known_error": "These runs use's own PAW data, which differ from the ground state's."}, "notes": ["The gradients are for atoms at rest. Vzz is the tensor's principal value of largest size. A coupling is the size of eQVzz/h, for the isotope's tabulated quadrupole moment Q (Stone, IAEA, INDC(NDS)-0833, 2021). A site's number counts its element's sites in the structure's order.", "Spin–orbit coupling is left out, which can move the gradients at and beside Pt and Au. In our tests it moved some heavy elements' by next to nothing, and Bi's in Bi₂Se₃ by over half.", "We haven't compared a gradient at Pt with measurement, so the known error doesn't cover it."], "caution": "Some of these results are doubtful; see the notes after them.", "structure": {"cell": {"a": 4.447, "c": 22.052}, "sites": [["Mg", "6c", 0, 0, 0.1209], ["Mg", "6c", 0, 0, 0.3718], ["Pt", "3a", 0, 0, 0], ["Au", "3b", 0, 0, 0.5]], "relaxed_in": "r²SCAN", "starting_structure": "a calculated one from the Alexandria database"}, "values": {"sites": {"Mg1": {"Vzz_1e21_V_per_m2": -0.65, "asymmetry": 0.0, "isotope": "25Mg", "quadrupole_coupling_size_MHz": 3.15, "highest_NQR_line_MHz": 0.946}, "Mg2": {"Vzz_1e21_V_per_m2": 0.62, "asymmetry": 0.0, "isotope": "25Mg", "quadrupole_coupling_size_MHz": 2.98, "highest_NQR_line_MHz": 0.894}, "Pt": {"Vzz_1e21_V_per_m2": -2.35, "asymmetry": 0.0}, "Au": {"Vzz_1e21_V_per_m2": 0.95, "asymmetry": 0.0, "Vzz_axis": "along c (towards a neighbouring Mg)", "isotope": "197Au", "quadrupole_coupling_size_MHz": 12.5, "highest_NQR_line_MHz": 6.27}}}, "ground_state": {"method": "r²SCAN", "program": "dft", "energy_above_hull_meV_per_atom": 76, "magnetic_order": "none"}, "notes_on_the_results": {"notes": ["At Au, a coarser mesh of k-points changes the gradient by 19%.", "By Löwdin's projections in the DFT code, Au's d orbitals hold 9.87 electrons, and dxy + dx²−y² − (dxz + dyz)/2 − dz² is 0.00, with z along the axis of Vzz. These counts move charge from anions to cations, so they compare only between sites with like neighbours, and to about 0.03 electron. A positive imbalance makes Vzz more positive, but uneven p orbitals, which aren't counted, often outweigh it.", "The gradient at Pt is what is left of large parts that cancel.", "The gradient at Au is less sure than the known error says. Those of linear gold(I) were 11 to 38% too small, and those of square-planar gold(III) up to 1.9 mm/s off, most of all where the measured one is near zero.", "At Mg1, Mg2 and Pt, a coarser mesh of k-points may change the gradient by up to a quarter, or by 0.04 × 10²¹ V/m² where it is small."]}, "run_times": {"this_property": ["r²SCAN single point with electric field gradients (6 atoms, 2,916 k-points): 48 s on 4 vCPUs (Intel Xeon).", "r²SCAN single point with electric field gradients on a coarser k-mesh as a check (6 atoms, 1,372 k-points): 24 s on 4 vCPUs (Intel Xeon).", "r²SCAN single point (6 atoms, 864 k-points): 29 s on 4 vCPUs (Intel Xeon).", "Together these used 6.7 vCPU-minutes."]}}